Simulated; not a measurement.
{"formula": "Ag5MgSbO6", "space_group": "P-31c", "property": "Mössbauer parameters", "of": {"nucleus": "121Sb"}, "method": {"name": "r²SCAN", "program": "dft", "known_error": "In our tests its isomer shifts missed 16 measured ones by 0.5 mm/s on average, and its quadrupole couplings missed 83 measured ones of various elements, three of them Sb's, by 10% in the median."}, "notes": ["The parameters are for atoms at rest. Velocities are for the γ ray of 37.13 keV. The coupling is eQVzz, for the ground level's tabulated quadrupole moment Q of −543 mb (Stone, IAEA, INDC(NDS)-0833, 2021).", "The isomer shift is against InSb, from the density at the nucleus by a straight line that is fitted to the measured shifts of 16 sites. In our tests that line put InSb itself at +0.47 mm/s, and not at zero. How well it ranks similar crystals hasn't been tested.", "Spin–orbit coupling is left out, which can move the gradients at and beside Sb. In our tests it moved some heavy elements' by next to nothing, and Bi's in Bi₂Se₃ by over half.", "The remaining notes are on the crystal's structure and ground state.", "r²SCAN puts Cu's and Ag's filled d levels too high, so such a compound's gap is typically 0.8 to 1.5 eV too narrow, and can close."], "caution": "The crystal's structure or ground state is in some doubt; see the notes after the results.", "values": {"sites": {"Sb": {"isomer_shift_mm_per_s": 7.19, "quadrupole_coupling_mm_per_s": -0.2, "Vzz_1e21_V_per_m2": 0.45, "asymmetry": 0, "Vzz_axis": "along c"}}}, "structure": {"cell": {"a": 5.649, "c": 12.541}, "sites": [["Ag", "4e", 0, 0, 0.1146], ["Ag", "6g", 0.5, 0, 0], ["Mg", "2c", "1/3", "2/3", 0.25], ["Sb", "2d", "2/3", "1/3", 0.25], ["O", "12i", 0.0147, 0.3981, 0.6615]], "relaxed_in": "r²SCAN", "starting_structure": "a guess, made by putting other elements into another crystal's structure, and relaxing or resizing it with learned potentials"}, "ground_state": {"method": "r²SCAN", "program": "dft", "energy_above_hull_meV_per_atom": 0, "magnetic_order": "none"}, "notes_on_the_results": {"notes": ["By Löwdin's projections, Sb's valence shell holds 1.04 s and 1.81 p electrons, of which the p orbital along the axis of Vzz holds 0.60 electrons, and the two across it 0.60 each on average. These counts move charge from anions to cations, so they compare only between sites with like neighbours, and to about 0.03 electron. In our tests an imbalance of under 0.2 electron followed the gradient poorly. In a few test crystals an s electron was worth about −19 mm/s of shift, and a p electron +1.", "The remaining notes are on the crystal's structure and ground state.", "The ground state's band edges weren't searched for again with spin–orbit coupling, so its gap with that may be too wide."]}, "run_times": {"this_property": ["r²SCAN single point with electric field gradients (26 atoms, 147 k-points): 10 s on 16 vCPUs (AMD EPYC).", "r²SCAN single point (26 atoms, 147 k-points): 12 s on 16 vCPUs (AMD EPYC).", "Together these used 5.9 vCPU-minutes."]}}